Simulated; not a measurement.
{"material": "amorphous SiO₂/largely crystalline HfO₂ with an oxide layer of 75% Th and 25% Sr", "family": "dipole layers between amorphous silica and largely crystalline hafnia", "design": {"dopant": "Sr", "codopant": "Th", "share": 75}, "added_cations_1e14_per_cm2": {"Sr": 1.81, "Th": 5.44}, "method": "Learned potentials made this structure. NEP89 quenched the two films, and PET-MAD relaxed them, and then, with every mass set to 25 u, melted the middle of the stack at 5000 K, held it at 3200 K for 4.5 ps, cooled it to 1400 K in 9 ps and then to 100 K, and relaxed it. r²SCAN at 500 eV (PAW, Γ point, dipole correction) then relaxed it for up to 12 steps, towards 0.12 eV/Å. Atoms tagged 0 stayed where the potentials put them, and those tagged 2 moved as one body. The undoped stacks' and crystalline oxides' values were calculated beforehand in the DFT code, with the same PAW files. A threshold shift is the vacuum step of a blank, which is the same stack with a layer of HfO₂, less this stack's.", "check_against_measurements": "This method missed its check: for six elements, differences between mean shifts were 0.32 V off, where 0.25 was allowed and predicting no change gives 0.44. That supports a large change's direction, and not its size. The other quantities are unchecked. Measured with Sr alone, in other stacks: the most negative of five caps of unknown dose (Kirsch et al., Applied Physics Letters, 2008), whose shifts were 0.25 to 0.6 V in size (Sivasubramani et al., VLSI Symposium 2007). No measured shift was compared for Th.", "limits": "There is no silicon channel, gate metal or fixed charge, and the layer was put at the interface by hand. The potentials have no explicit long-range electrostatics. PET-MAD's energies favour large dipoles more than r²SCAN's do, so it probably exaggerates differences between layers. The slab's free faces can set its gap. The melt's height is fixed by an assumed volume for each oxide, which the added thickness mostly repeats.", "note": "This is one small glass. Its step scatters from glass to glass by 0.6 to 1.2 V, depending on the layer, so only the mean of many is a prediction. A state's shares are as the DFT code divides it among the atoms, and another division would give other shares.", "zero_of_the_shifts": "The blank only adds HfO₂ to HfO₂, which should shift nothing, yet its vacuum step lies 0.26 ± 0.05 V from that of the stack with no layer, for an unknown cause. So the zero of these shifts is unsure by about that much, and those from the blank were mostly more negative than the measured ones.", "threshold_shift_of_all_cells_V": {"mean": -0.555, "standard_error": 0.072, "cells": 128, "mean_from_the_stack_with_no_layer": -0.291}, "r2SCAN": {"vacuum_step_hafnia_less_silica_eV": -1.341, "slab_gap_eV": 3.895, "highest_filled_state_shares": {"O": 0.94, "Si": 0.0, "Hf": 0.03, "Th": 0.03, "Sr": 0.0}, "lowest_empty_state_shares": {"O": 0.39, "Si": 0.01, "Hf": 0.59, "Th": 0.0, "Sr": 0.0}, "threshold_shift_V": 0.195, "largest_force_left_eV_per_angstrom": 0.097, "dopants": {"Sr": {"effective_coordination_number": 6.41, "oxygen_bond_angstrom": 2.611, "share_of_its_oxygens_on_Si": 0.83, "share_of_its_oxygens_on_Hf": 0.0}, "Th": {"effective_coordination_number": 5.36, "oxygen_bond_angstrom": 2.331, "share_of_its_oxygens_on_Si": 0.4, "share_of_its_oxygens_on_Hf": 0.63}}, "Si_O_Si_bridges": 39, "oxygens_on_one_Si": 18, "O_O_bonds": 0}, "structure_from_the_learned_potentials": {"cell_angstrom": [10.5, 10.5, 30.0], "elements": "O O O O O O O O O Si O O Si Si O Si Si Si O O O O O O O Si O O O O O Si O O O O O O O O O O Si Si Si O Si O O O Si O O O Si Si O O Si Si Si O Si O Si Si O O Si O Si Si O Hf O O Hf Hf Hf O O Hf Hf O O O O Hf O O O O Hf Hf Hf Hf Hf O O O O Hf Hf O O O Hf O Hf O O O Hf Hf O O Hf O O Hf O Hf O O O Hf Hf O O O O O O Hf O O O O O O O O O O O O Th Th O Th O Th Sr O O O O O Th O O O O Th Sr O", "tags": "0110111011010100010100100010011100100001110011011111110100010000010011112111221212211112112211111122211222221222112122222212122111112212221211111111111111111111111111", "positions_angstrom": [[2.528, 2.356, 7.996], [2.475, 8.254, 11.073], [9.685, 0.734, 10.591], [9.384, 2.866, 5.723], [2.846, 0.377, 11.384], [3.301, 5.063, 13.871], [5.344, 10.465, 19.036], [5.701, 1.542, 8.382], [8.698, 2.309, 12.271], [1.975, 6.917, 10.174], [9.777, 0.232, 5.993], [2.82, 5.734, 10.799], [1.121, 2.605, 8.77], [1.857, 1.522, 20.822], [4.651, 5.591, 5.454], [5.046, 5.304, 8.608], [5.757, 1.38, 6.769], [10.168, 9.911, 9.857], [10.267, 6.33, 7.809], [10.205, 0.062, 13.133], [6.161, 8.542, 8.111], [0.676, 4.146, 8.614], [3.886, 2.371, 10.107], [8.3, 8.687, 6.442], [2.06, 7.514, 8.594], [2.782, 2.344, 6.378], [1.271, 9.995, 9.532], [6.246, 7.569, 5.668], [6.214, 5.723, 7.576], [8.458, 6.53, 11.887], [9.701, 8.714, 10.827], [4.167, 3.806, 13.219], [2.756, 3.814, 5.69], [6.211, 10.37, 6.294], [6.155, 1.45, 10.868], [10.495, 1.789, 7.929], [9.468, 9.701, 8.448], [2.093, 6.323, 6.284], [4.251, 1.66, 6.156], [3.92, 9.396, 9.296], [1.351, 2.362, 10.369], [7.769, 10.351, 12.178], [6.706, 8.83, 6.614], [8.045, 3.649, 6.31], [2.654, 9.673, 10.289], [5.443, 6.526, 15.355], [3.29, 5.213, 6.272], [9.24, 4.677, 16.179], [2.18, 0.592, 14.871], [4.963, 6.768, 9.55], [9.832, 7.302, 11.586], [5.685, 4.01, 9.478], [5.26, 10.28, 12.884], [8.353, 5.529, 18.707], [1.117, 7.121, 7.323], [9.131, 0.76, 12.141], [1.428, 1.684, 5.729], [7.371, 4.934, 5.482], [9.78, 4.975, 8.575], [2.744, 1.988, 11.125], [6.162, 5.963, 5.971], [6.855, 2.518, 6.333], [9.676, 9.382, 6.877], [8.59, 4.231, 7.75], [10.389, 1.69, 6.297], [5.251, 8.423, 9.402], [3.717, 4.89, 7.802], [0.492, 8.458, 6.632], [6.265, 10.45, 11.645], [9.113, 4.754, 10.067], [5.415, 2.368, 9.718], [9.114, 3.607, 14.916], [3.584, 9.219, 24.546], [10.125, 4.452, 17.932], [2.058, 2.856, 20.015], [5.632, 5.917, 18.669], [1.836, 2.818, 24.116], [1.836, 8.067, 24.114], [8.711, 6.712, 20.34], [7.087, 6.778, 24.483], [7.501, 3.386, 14.657], [3.585, 5.403, 23.016], [5.336, 8.066, 24.115], [2.827, 5.393, 18.237], [10.054, 2.337, 15.328], [1.366, 7.453, 15.998], [7.078, 2.661, 20.395], [0.089, 0.153, 23.015], [1.173, 3.245, 17.308], [4.851, 3.005, 19.247], [0.083, 3.969, 24.54], [5.334, 9.533, 22.727], [3.067, 3.412, 18.199], [6.669, 4.234, 19.165], [7.293, 9.47, 19.061], [8.868, 1.587, 20.263], [5.314, 6.876, 20.397], [7.013, 8.026, 20.483], [0.086, 6.779, 24.482], [3.587, 1.529, 24.489], [1.836, 4.282, 22.724], [1.038, 1.332, 16.322], [5.834, 2.898, 15.829], [8.838, 9.537, 22.723], [1.838, 1.556, 22.534], [8.839, 6.808, 22.528], [8.836, 2.816, 24.109], [0.086, 9.22, 24.54], [5.431, 1.427, 20.386], [7.083, 3.967, 24.536], [5.332, 1.554, 22.528], [7.087, 1.527, 24.479], [0.002, 8.179, 17.461], [3.402, 9.72, 18.484], [5.336, 6.805, 22.531], [4.131, 3.801, 16.543], [5.334, 2.817, 24.11], [8.835, 4.286, 22.721], [8.841, 1.557, 22.527], [0.085, 5.402, 23.014], [1.838, 6.804, 22.531], [7.086, 0.151, 23.014], [0.364, 0.808, 20.79], [3.586, 3.97, 24.542], [6.697, 8.398, 17.553], [7.085, 5.402, 23.014], [3.586, 0.152, 23.02], [10.477, 5.825, 20.895], [0.358, 6.268, 18.279], [9.083, 7.658, 16.181], [3.283, 0.625, 20.763], [2.64, 1.025, 17.72], [1.838, 9.531, 22.722], [8.837, 8.069, 24.111], [4.705, 2.613, 14.153], [3.585, 6.777, 24.486], [0.086, 1.528, 24.486], [5.333, 4.284, 22.72], [3.926, 8.173, 19.837], [7.086, 9.218, 24.54], [6.868, 3.897, 17.258], [1.631, 8.711, 18.758], [9.173, 8.263, 19.118], [8.588, 0.446, 18.73], [2.909, 2.981, 12.391], [5.641, 1.003, 16.162], [7.291, 6.505, 16.679], [4.325, 10.292, 14.91], [0.269, 10.006, 16.467], [0.914, 9.005, 14.294], [9.47, 3.15, 19.264], [1.954, 6.706, 19.979], [1.173, 4.822, 12.455], [3.185, 8.346, 14.147], [0.216, 7.37, 12.947], [9.572, 4.429, 13.573], [5.979, 9.057, 10.724], [3.848, 8.845, 16.8], [7.91, 4.319, 11.946], [3.716, 5.647, 20.93], [0.424, 6.544, 10.561], [5.415, 4.467, 12.394], [7.037, 5.483, 20.907], [3.409, 6.45, 16.018], [4.445, 6.879, 12.397], [7.127, 0.256, 20.913]]}, "structure_after_r2SCAN": {"cell_angstrom": [10.5, 10.5, 30.0], "elements": "O O O O O O O O O Si O O Si Si O Si Si Si O O O O O O O Si O O O O O Si O O O O O O O O O O Si Si Si O Si O O O Si O O O Si Si O O Si Si Si O Si O Si Si O O Si O Si Si O Hf O O Hf Hf Hf O O Hf Hf O O O O Hf O O O O Hf Hf Hf Hf Hf O O O O Hf Hf O O O Hf O Hf O O O Hf Hf O O Hf O O Hf O Hf O O O Hf Hf O O O O O O Hf O O O O O O O O O O O O Th Th O Th O Th Sr O O O O O Th O O O O Th Sr O", "tags": "0110111011010100010100100010011100100001110011011111110100010000010011112111221212211112112211111122211222221222112122222212122111112212221211111111111111111111111111", "positions_angstrom": [[2.528, 2.356, 7.996], [2.454, 8.348, 11.065], [9.648, 0.872, 10.474], [9.384, 2.866, 5.723], [2.882, 0.451, 11.373], [3.314, 5.255, 13.792], [5.379, 10.962, 18.878], [5.701, 1.542, 8.382], [8.628, 2.466, 12.163], [1.974, 6.992, 10.186], [9.777, 0.232, 5.993], [2.842, 5.822, 10.786], [1.121, 2.605, 8.77], [1.89, 2.039, 20.633], [4.651, 5.591, 5.454], [5.046, 5.304, 8.608], [5.757, 1.38, 6.769], [10.192, 10.022, 9.826], [10.267, 6.33, 7.809], [10.24, 0.346, 13.03], [6.161, 8.542, 8.111], [0.676, 4.146, 8.614], [3.898, 2.441, 10.079], [8.3, 8.687, 6.442], [2.06, 7.514, 8.594], [2.782, 2.344, 6.378], [1.302, 10.114, 9.493], [6.246, 7.569, 5.668], [6.214, 5.723, 7.576], [8.436, 6.734, 11.845], [9.806, 8.871, 10.867], [4.17, 3.999, 13.151], [2.756, 3.814, 5.69], [6.211, 10.37, 6.294], [6.142, 1.466, 10.847], [10.495, 1.789, 7.929], [9.468, 9.701, 8.448], [2.093, 6.323, 6.284], [4.251, 1.66, 6.156], [3.936, 9.424, 9.294], [1.363, 2.396, 10.371], [7.823, 10.437, 12.115], [6.706, 8.83, 6.614], [8.045, 3.649, 6.31], [2.666, 9.751, 10.27], [5.532, 7.001, 15.122], [3.29, 5.213, 6.272], [9.283, 5.1, 15.989], [2.207, 0.943, 14.725], [4.973, 6.782, 9.534], [9.853, 7.445, 11.612], [5.718, 4.023, 9.458], [5.326, 10.322, 12.859], [8.372, 6.019, 18.48], [1.117, 7.121, 7.323], [9.119, 0.945, 12.032], [1.428, 1.684, 5.729], [7.371, 4.934, 5.482], [9.78, 4.975, 8.575], [2.768, 2.066, 11.115], [6.162, 5.963, 5.971], [6.855, 2.518, 6.333], [9.676, 9.382, 6.877], [8.59, 4.231, 7.75], [10.389, 1.69, 6.297], [5.256, 8.433, 9.402], [3.717, 4.89, 7.802], [0.492, 8.458, 6.632], [6.309, 10.484, 11.61], [9.123, 4.852, 10.054], [5.428, 2.39, 9.703], [9.13, 3.959, 14.799], [3.633, 9.77, 24.349], [10.191, 4.926, 17.741], [2.081, 3.374, 19.826], [5.653, 6.451, 18.426], [1.884, 3.369, 23.919], [1.884, 8.618, 23.916], [8.752, 7.201, 20.116], [7.136, 7.329, 24.285], [7.521, 3.75, 14.51], [3.633, 5.954, 22.818], [5.384, 8.617, 23.917], [2.83, 5.847, 18.067], [10.044, 2.69, 15.221], [1.442, 7.884, 15.974], [7.135, 3.18, 20.158], [0.138, 0.704, 22.818], [1.219, 3.727, 17.077], [4.869, 3.519, 19.096], [0.132, 4.52, 24.342], [5.383, 10.084, 22.529], [3.092, 3.863, 18.0], [6.662, 4.75, 18.95], [7.32, 9.992, 18.84], [8.912, 2.1, 20.058], [5.368, 7.382, 20.188], [7.047, 8.536, 20.248], [0.135, 7.33, 24.285], [3.635, 2.08, 24.291], [1.885, 4.834, 22.527], [1.095, 1.749, 16.153], [5.903, 3.242, 15.729], [8.886, 10.088, 22.525], [1.886, 2.107, 22.337], [8.887, 7.359, 22.331], [8.884, 3.367, 23.912], [0.135, 9.772, 24.343], [5.491, 1.948, 20.198], [7.131, 4.518, 24.338], [5.381, 2.105, 22.331], [7.135, 2.078, 24.282], [0.044, 8.672, 17.352], [3.43, 10.222, 18.383], [5.384, 7.356, 22.333], [4.212, 4.172, 16.394], [5.382, 3.368, 23.912], [8.883, 4.837, 22.524], [8.89, 2.108, 22.329], [0.134, 5.953, 22.817], [1.887, 7.356, 22.333], [7.134, 0.702, 22.816], [0.409, 1.313, 20.603], [3.634, 4.521, 24.344], [6.817, 8.919, 17.298], [7.133, 5.954, 22.816], [3.634, 0.703, 22.822], [10.51, 6.333, 20.726], [0.343, 6.757, 18.178], [9.223, 8.147, 15.952], [3.308, 1.135, 20.562], [2.69, 1.518, 17.565], [1.887, 10.082, 22.525], [8.885, 8.62, 23.913], [4.741, 2.81, 14.085], [3.634, 7.329, 24.288], [0.134, 2.079, 24.288], [5.382, 4.835, 22.522], [3.961, 8.67, 19.69], [7.135, 9.77, 24.342], [6.939, 4.303, 17.095], [1.662, 9.199, 18.649], [9.199, 8.786, 18.95], [8.617, 0.971, 18.523], [2.945, 3.095, 12.352], [5.752, 1.366, 16.102], [7.39, 7.019, 16.43], [4.368, 10.686, 14.838], [0.314, 10.456, 16.349], [0.907, 9.298, 14.2], [9.582, 3.648, 19.094], [1.996, 7.181, 19.813], [1.215, 4.913, 12.394], [3.201, 8.627, 14.121], [0.223, 7.549, 12.977], [9.597, 4.663, 13.412], [6.001, 9.078, 10.713], [3.888, 9.317, 16.721], [7.86, 4.507, 11.895], [3.784, 6.151, 20.74], [0.427, 6.644, 10.601], [5.407, 4.657, 12.32], [7.074, 6.003, 20.698], [3.479, 6.948, 15.911], [4.506, 7.112, 12.435], [7.185, 0.784, 20.721]]}, "run_times": ["melt and quench of 2 cells with the learned potential PET-MAD, 64 runs (166 atoms): 2,112 to 5,669 s each on 4 vCPUs (AMD EPYC, Intel Xeon).", "r²SCAN relaxation, 128 runs (166 atoms): 172 to 1,540 s each on 16 vCPUs (AMD EPYC, Intel Xeon).", "HSE06 single point, 4 runs (166 atoms): 456 to 964 s each on 16 vCPUs (AMD EPYC, Intel Xeon)."]}